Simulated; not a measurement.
{"formula": "Ni8Ir2Ge", "space_group": "C2/m", "property": "magnetic ground state among collinear orders", "method": {"name": "r²SCAN", "program": "dft", "known_error": "On metals of V to Ni other than oxides and halides in our tests, it told rightly whether a magnet has a net moment or is an antiferromagnet in 82 of 96, made strong magnets' net moments 14% too large on average, and gave moments to 13 of 22 that have no magnetic order. Its competing phases and elements may have used any of our builds. Put on one zero, their energies agreed within 0.13 meV per atom in nine of ten, but about one magnetic run in fifty ended in another state."}, "notes": ["The moments are spins alone, and a site's is that within a sphere whose radius is about 0.4 of its atom's shortest bond.", "A label such as Ni1 counts that element's sites, in the structure's order.", "The values with spin–orbit coupling rest on a further run, with no atom moved and the spins started along c. All the others leave it out.", "Moments that are too large can reverse the polarisation's sign, as they do in iron.", "In our tests r²SCAN made most magnetic metals' net moments too large, a few by over half. A weak moment can be several times too large, and even a large one may not be real."], "caution": "Some of these results are doubtful; see the notes after them.", "values": {"magnetic_order": "ferromagnetic", "kind_of_order_is_decided_in_this_method": true, "net_moment_μB_per_formula_unit": 4.62, "magnetisation_T": 0.43, "site_moments_μB": {"Ni1": 0.64, "Ni2": 0.54, "Ni3": 0.37, "Ni4": 0.49, "Ir": 0.43}, "spin_polarisation_at_fermi_level_percent": -52, "with_spin_orbit": {"sizes_of_spin_moments_μB": {"Ni": {"from": 0.34, "to": 0.6}, "Ir": 0.36}, "net_spin_moment_μB_per_formula_unit": 4.2}, "without_it_on_the_same_k_points": {"sizes_of_spin_moments_μB": {"Ni": {"from": 0.38, "to": 0.65}, "Ir": 0.43}, "net_spin_moment_μB_per_formula_unit": 4.64}, "list_of_orders": [{"order": "parallel spins", "energy_meV_per_magnetic_atom": 0}, {"order": "spins opposed in none of the Ni1–Ni1 pairs at 2.48 Å, none of the Ni4–Ni4 pairs at 2.51 Å, none of the Ni2–Ni2 pairs at 2.53 Å, all of the Ir–Ir pairs at 2.60 Å and all of the Ni4–Ni4 pairs at 3.62 Å (0.4 μB on only 3/4 of the Ni and 0.2 μB on Ir)", "energy_meV_per_magnetic_atom": 8.3}, {"order": "spins opposed in all of the Ni1–Ni1 pairs at 2.48 Å, all of the Ni4–Ni4 pairs at 2.51 Å, none of the Ni2–Ni2 pairs at 2.53 Å, none of the Ir–Ir pairs at 2.60 Å and all of the Ni4–Ni4 pairs at 3.62 Å (0.3 to 0.5 μB on Ni)", "energy_meV_per_magnetic_atom": 8.8}]}, "structure": {"cell": {"a": 12.872, "b": 3.584, "c": 5.687, "beta": 105.86}, "sites": [["Ni", "4i", 0.0877, 0, 0.4497], ["Ni", "4i", 0.1808, 0, 0.9145], ["Ni", "4i", 0.3672, 0, 0.8221], ["Ni", "4i", 0.4548, 0, 0.2744], ["Ir", "4i", 0.2763, 0, 0.3603], ["Ge", "2a", 0, 0, 0]], "relaxed_in": "r²SCAN", "starting_structure": "a calculated one from the Alexandria database"}, "ground_state": {"method": "r²SCAN", "program": "dft", "energy_above_hull_meV_per_atom": 40}, "notes_on_the_results": {"notes": ["By their coarse meshes of k-points, the list's energies can be several meV off.", "The polarisation is averaged over about 0.1 eV, and is negative since it favours the minority spin.", "This is the lowest state found from 47 collinear starts. The list's distances and energies, per Ni or Ir atom, are from rougher runs with fewer k-points, on the structure relaxed from parallel spins. With the two compared states relaxed and with the full k-points, the best other state lies 6.6 meV per Ni or Ir atom higher. The list leaves out further states, from +9.1 up."]}}